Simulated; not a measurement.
{"formula": "Y3GaO6", "space_group": "Cmc2_1", "property": "a calculation that gave no result", "of": {"calculation": "a search for hops in a learned potential", "settings": {"ion": "O", "by": "interstitial"}}, "method": {"name": "a search for hops in a learned potential, for the crystal as relaxed in r²SCAN", "program": "UPET 0.3.1, and the DFT code"}, "notes": ["The remaining notes are on the crystal's structure and ground state.", "The gap in r²SCAN is typically 20 to 30% too narrow, by our tests."], "structure": {"cell": {"a": 8.845, "b": 11.095, "c": 5.403}, "sites": [["Y", "4a", 0, 0.1023, 0], ["Y", "8b", 0.1933, 0.3946, 0.0466], ["Ga", "4a", 0, 0.3068, 0.5785], ["O", "4a", 0, 0.2849, 0.2419], ["O", "4a", 0, 0.4601, 0.7219], ["O", "8b", 0.1575, 0.2361, 0.7564], ["O", "8b", 0.1604, 0.0166, 0.2742]], "relaxed_in": "r²SCAN", "starting_structure": "a calculated one from the Materials Project"}, "ground_state": {"method": "r²SCAN", "program": "dft", "energy_above_hull_meV_per_atom": 1, "magnetic_order": "none"}, "notes_on_the_results": {"notes": ["No barrier is given for interstitial O, since the search in the learned potential failed to reach the saddle of a hop that may decide the barrier, and a second search, in PET-OMat, gave no sound path either. So DFT had no sound path to calculate. The search ran in the learned potential PET-MAD, in a supercell of 80 atoms that repeats every 10.4 Å, with the crystal's lattice held. The interstitial and its saddles were then relaxed again in a cell of 320 atoms (15.5 Å), whose energies are given. The potential has no notion of charge. The interstitial can rest in several forms. Form A is at (0.50, 0.02, 0.36), with 1 O at 1.47 Å. Form B, which is 0.12 eV higher, is a pair of O atoms 1.48 Å apart that share one O2 site. Form C, which is 0.19 eV higher, is a pair of O atoms 1.46 Å apart that share one O3 site. Form D, which is 0.48 eV higher, is at (0.39, 0.60, 0.33), with 2 Y at 2.18 Å and 1 O at 1.46 Å. Energies are counted from the interstitial's lowest form. The interstitial's lowest hops are one from form A to form B, in which 2 atoms move together, by 1.24 and 0.78 Å, with its saddle at 0.66 eV; one from form B to form B, in which 3 atoms move together, by 2.89, 0.78 and 0.78 Å, at 0.67 eV; one from form A to form A, in which 2 atoms move together, by 2.08 and 0.76 Å, at 0.67 eV; one from form A to form B, in which 3 atoms move together, by 3.17, 0.78 and 0.76 Å, at 0.67 eV; one from form A to form B, in which 3 atoms move, but not in step, by 2.75, 2.08 and 0.78 Å, at 0.67 eV. Of 29 candidate hops, 13 were followed to a saddle. The search dropped 1 of the 29 beforehand, for lying over about 5 eV halfway or for sliding to another resting place. As the potential relaxes them, without DFT, the hops that it followed to a saddle cross the crystal along c at 0.67 eV, which is at best an upper limit. That figure doesn't count as a value. Halfway along, and roughly relaxed by the potential in the smaller cell, 2 hops whose saddles weren't reached lie at 0.18 eV (though its saddle is probably over 0.45) and 0.74 eV. The search broke down there, so that is no result. Their bands had their highest images at 1.41 eV and 1.63 eV when given up, which is no result either. The search was then repeated with PET-OMat as the potential. As the potential relaxes them, without DFT, the hops that it followed to a saddle cross the crystal along c at 0.49 eV. That figure doesn't count as a value. Every barrier, place, length and energy here, but the perfect crystal's, comes from structures that the learned potential relaxed and DFT didn't. Fixed settings of the search for hops, unless a run says otherwise: BFGS relaxes the defect's forms to 0.015 eV/Å or for 150 steps, whichever comes first. Each hop is first relaxed halfway along, in up to 5 of the roomiest ways past the atoms in between. Only hops that may bear on a barrier, and a few more, get a band, by one of those ways. Another way gets one only if its middle lies below that band's top, so a lower way can be missed. A band starts with 5 to 9 images between its ends, and has springs of 1 eV/Å² and the improved tangent. FIRE moves it to 0.3 eV/Å or for 25 steps, and then, with its top image climbing and looser limits for the others, to 0.04 eV/Å or for 80 steps. A band that passes a resting place is split there. A top image that hasn't settled is then moved on its own, by BFGS. A hop is given up if its ends relax to other places, if over 0.12 eV/Å is left on its top image, or if an atom jumps over 2.2 Å between images. In a larger cell BFGS relaxes each form and saddle to 0.01 eV/Å or for 110 steps, with a saddle kept from moving along its unstable mode, or along its band if none is found. It counts as lost there if its fastest atom's distance to one of its 4 nearest neighbours changes by over 0.3 Å. Any band still running 120 minutes into the search is stopped, and so is any relaxation at 180 minutes. Fixed settings of the denser bands in PET-MAD: up to 12 hops that still have no saddle, and may decide the easiest path or the barrier that was asked for, get such bands from two starts, and keep the lower. Those have 7 to 35 images between their ends, whatever number the run has set, and springs of 5 eV/Å². FIRE moves them whole for up to 250 steps, and only then do their top images climb, by BFGS. They are given up 220 minutes into the search, and in this potential the search's other two limits on time are 180 minutes longer than usual. Within one search, any second potential only recalculates the energies, with no atom moved, and its figures aren't given here."]}, "run_times": {"this_calculation": ["The learned potential PET-MAD, relaxations and nudged elastic bands for an interstitial's hops, then single points of the smaller cell in PET-OMat (81 atoms, at least 13 paths, minima and saddles relaxed again with 321 atoms): 4.4 h on 16 vCPUs (Intel Xeon).", "The learned potential PET-OMat, relaxations and nudged elastic bands for an interstitial's hops, then single points of the smaller cell in PET-MAD (81 atoms, at least 12 paths, minima and saddles relaxed again with 321 atoms): 3.2 h on 16 vCPUs (AMD EPYC).", "Together these used 122 vCPU-hours."]}}